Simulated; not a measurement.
{"material": "amorphous SiO₂/largely crystalline HfO₂ with an oxide layer of 50% Al and 50% Ga", "family": "dipole layers between amorphous silica and largely crystalline hafnia", "design": {"dopant": "Ga", "codopant": "Al", "share": 50}, "added_cations_1e14_per_cm2": {"Al": 3.63, "Ga": 3.63}, "method": "Learned potentials made this structure. NEP89 quenched the two films, and PET-MAD relaxed them, and then, with every mass set to 25 u, melted the middle of the stack at 5000 K, held it at 3200 K for 4.5 ps, cooled it to 1400 K in 9 ps and then to 100 K, and relaxed it. r²SCAN at 500 eV (PAW, Γ point, dipole correction) then relaxed it for up to 12 steps, towards 0.12 eV/Å. Atoms tagged 0 stayed where the potentials put them, and those tagged 2 moved as one body. The undoped stacks' and crystalline oxides' values were calculated beforehand in the DFT code, with the same PAW files. A threshold shift is the vacuum step of a blank, which is the same stack with a layer of HfO₂, less this stack's.", "check_against_measurements": "This method missed its check: for six elements, differences between mean shifts were 0.32 V off, where 0.25 was allowed and predicting no change gives 0.44. That supports a large change's direction, and not its size. The other quantities are unchecked. Measured with Al alone, in other stacks: +40 mV for each 10¹⁴/cm² (Suarez-Segovia et al., IEEE Electron Device Letters), and +0.12 V for 0.56 nm of its oxide (Zheng et al., IEEE Transactions on Electron Devices, 2022). No measured shift was compared for Ga.", "limits": "There is no silicon channel, gate metal or fixed charge, and the layer was put at the interface by hand. The potentials have no explicit long-range electrostatics. PET-MAD's energies favour large dipoles more than r²SCAN's do, so it probably exaggerates differences between layers. The slab's free faces can set its gap. The melt's height is fixed by an assumed volume for each oxide, which the added thickness mostly repeats.", "note": "This is one small glass. Its step scatters from glass to glass by 0.6 to 1.2 V, depending on the layer, so only the mean of many is a prediction. A state's shares are as the DFT code divides it among the atoms, and another division would give other shares.", "zero_of_the_shifts": "The blank only adds HfO₂ to HfO₂, which should shift nothing, yet its vacuum step lies 0.26 ± 0.05 V from that of the stack with no layer, for an unknown cause. So the zero of these shifts is unsure by about that much, and those from the blank were mostly more negative than the measured ones.", "threshold_shift_of_all_cells_V": {"mean": 0.173, "standard_error": 0.076, "cells": 128, "mean_from_the_stack_with_no_layer": 0.437}, "r2SCAN": {"vacuum_step_hafnia_less_silica_eV": -1.737, "slab_gap_eV": 4.129, "highest_filled_state_shares": {"Si": 0.01, "O": 0.94, "Hf": 0.01, "Al": 0.0, "Ga": 0.04}, "lowest_empty_state_shares": {"Si": 0.0, "O": 0.42, "Hf": 0.56, "Al": 0.0, "Ga": 0.01}, "threshold_shift_V": -0.115, "largest_force_left_eV_per_angstrom": 0.054, "dopants": {"Al": {"effective_coordination_number": 4.15, "oxygen_bond_angstrom": 1.785, "share_of_its_oxygens_on_Si": 0.46, "share_of_its_oxygens_on_Hf": 0.46}, "Ga": {"effective_coordination_number": 4.11, "oxygen_bond_angstrom": 1.879, "share_of_its_oxygens_on_Si": 0.31, "share_of_its_oxygens_on_Hf": 0.62}}, "Si_O_Si_bridges": 41, "oxygens_on_one_Si": 14, "O_O_bonds": 0}, "structure_from_the_learned_potentials": {"cell_angstrom": [10.5, 10.5, 28.0], "elements": "Si Si Si O O O O O Si O O O O O O O O O Si O Si O O O Si O O O O O Si O Si O O Si Si O Si Si Si O O O Si O O O Si O O Si O Si Si O O O O O O O O Si O O O Si Si O Si Si Hf O O Hf Hf O Hf O O O O O O Hf O Hf O Hf Hf O O Hf Hf O O O O Hf O O Hf O O O O Hf Hf Hf O Hf O O O O O Hf O O O O O Hf O Hf Hf O Hf O O O Hf O Hf O O O O O Hf O O O Al O Ga O O Ga Al O O O O Ga O Al O Ga Al O O O", "tags": "10100011001001011011010010101011010110001111011001101101000110010101100012212221222112122222121212221112112111221111212111212122111122222121112111111111111111111111", "positions_angstrom": [[5.334, 8.002, 11.325], [5.356, 6.507, 5.646], [5.452, 1.786, 8.995], [4.18, 5.397, 5.485], [1.628, 4.806, 5.413], [1.114, 8.47, 7.58], [4.773, 2.81, 10.012], [3.892, 1.086, 14.474], [8.049, 5.33, 5.858], [6.78, 2.412, 8.311], [9.931, 0.003, 14.546], [6.089, 2.103, 5.794], [2.906, 4.525, 7.709], [3.25, 3.227, 12.18], [0.042, 10.028, 5.781], [9.251, 1.977, 12.784], [4.146, 7.698, 12.507], [6.75, 5.894, 5.053], [2.855, 5.595, 8.97], [5.669, 9.486, 11.898], [1.043, 8.726, 5.988], [5.288, 7.937, 9.712], [2.514, 9.02, 5.429], [9.442, 9.755, 8.114], [0.483, 1.883, 9.278], [4.476, 9.098, 7.332], [5.984, 1.487, 12.415], [7.927, 3.803, 6.366], [2.633, 9.677, 11.706], [8.487, 1.21, 6.563], [0.257, 4.831, 10.253], [1.661, 0.968, 9.928], [0.017, 8.71, 8.738], [10.475, 5.201, 11.802], [3.513, 2.834, 5.772], [9.32, 0.953, 11.507], [10.167, 1.599, 14.078], [0.571, 7.324, 5.327], [4.574, 1.642, 6.145], [4.758, 7.742, 8.166], [4.308, 3.857, 11.156], [9.557, 1.596, 10.04], [5.931, 0.515, 9.864], [7.993, 0.057, 11.465], [0.358, 5.767, 5.766], [0.837, 3.386, 9.747], [0.809, 8.989, 10.064], [5.62, 6.753, 7.229], [9.351, 6.058, 8.292], [1.411, 5.829, 9.676], [9.309, 4.962, 9.473], [4.083, 9.208, 5.751], [6.477, 7.138, 12.094], [0.107, 6.313, 13.028], [9.804, 0.37, 6.985], [9.574, 7.447, 9.046], [4.896, 7.964, 5.027], [0.142, 5.61, 7.387], [4.504, 1.344, 7.75], [7.607, 4.738, 13.937], [3.805, 5.119, 10.216], [0.369, 1.413, 7.69], [4.37, 0.25, 5.328], [6.059, 4.448, 13.569], [9.456, 5.36, 5.031], [1.55, 6.983, 12.937], [3.315, 7.041, 8.332], [1.386, 10.218, 10.919], [6.392, 0.34, 11.401], [8.207, 6.273, 7.178], [3.06, 4.377, 6.086], [7.349, 2.369, 6.775], [6.365, 9.646, 16.415], [9.954, 5.177, 22.917], [6.458, 7.984, 22.972], [6.433, 2.275, 17.716], [1.208, 9.135, 22.541], [9.956, 10.427, 22.918], [8.205, 3.885, 22.546], [5.55, 3.207, 14.448], [1.206, 7.666, 21.151], [1.204, 5.141, 20.959], [2.955, 5.178, 22.913], [6.477, 6.193, 19.203], [8.082, 3.522, 17.192], [2.956, 1.302, 21.443], [8.603, 5.987, 16.904], [8.208, 9.134, 22.546], [6.453, 2.735, 22.973], [6.455, 1.298, 21.448], [1.205, 3.886, 22.541], [8.204, 2.414, 21.159], [5.161, 3.713, 17.096], [2.957, 6.552, 21.443], [7.998, 5.035, 18.802], [4.714, 10.391, 20.96], [7.373, 8.418, 14.849], [2.957, 7.988, 22.968], [4.711, 5.142, 20.961], [4.706, 3.885, 22.543], [10.341, 5.452, 14.416], [2.92, 3.917, 18.783], [1.426, 10.38, 18.782], [8.207, 7.664, 21.157], [6.477, 0.83, 19.343], [2.107, 9.364, 14.332], [8.205, 5.138, 20.963], [8.421, 10.205, 18.923], [5.802, 7.553, 13.907], [9.84, 7.497, 17.593], [4.708, 7.666, 21.155], [9.954, 1.299, 21.446], [3.048, 0.984, 19.28], [0.052, 3.815, 18.074], [9.492, 7.516, 13.049], [1.251, 6.741, 17.552], [8.205, 10.389, 20.963], [8.904, 4.61, 15.38], [6.455, 5.176, 22.92], [9.775, 6.201, 19.286], [2.53, 8.868, 19.246], [6.667, 0.585, 15.117], [1.204, 10.391, 20.959], [9.82, 2.139, 17.365], [9.959, 7.987, 22.969], [3.244, 7.786, 17.79], [4.71, 9.135, 22.544], [1.204, 2.414, 21.152], [1.383, 5.107, 18.842], [10.165, 9.094, 18.805], [7.846, 8.794, 17.631], [3.135, 6.372, 19.354], [6.457, 6.549, 21.447], [4.706, 2.416, 21.153], [9.955, 6.55, 21.444], [6.456, 10.425, 22.922], [2.957, 10.428, 22.911], [4.978, 8.86, 18.026], [2.954, 2.738, 22.967], [4.798, 8.869, 15.203], [4.667, 4.888, 18.798], [0.62, 0.664, 16.897], [9.956, 2.737, 22.97], [9.984, 1.151, 19.254], [2.506, 8.392, 12.867], [2.455, 9.555, 16.732], [9.145, 8.698, 14.35], [5.158, 0.714, 17.212], [4.19, 6.064, 17.063], [4.648, 10.479, 18.964], [5.601, 1.487, 14.104], [8.109, 0.963, 17.38], [10.274, 8.434, 15.848], [5.601, 4.418, 12.03], [2.778, 3.982, 15.088], [2.81, 2.65, 13.872], [0.121, 0.068, 11.886], [3.46, 10.058, 15.251], [5.298, 5.688, 14.441], [4.236, 4.656, 15.794], [0.868, 9.837, 15.621], [1.231, 1.762, 13.941], [9.648, 2.623, 15.299], [6.464, 3.617, 19.225]]}, "structure_after_r2SCAN": {"cell_angstrom": [10.5, 10.5, 28.0], "elements": "Si Si Si O O O O O Si O O O O O O O O O Si O Si O O O Si O O O O O Si O Si O O Si Si O Si Si Si O O O Si O O O Si O O Si O Si Si O O O O O O O O Si O O O Si Si O Si Si Hf O O Hf Hf O Hf O O O O O O Hf O Hf O Hf Hf O O Hf Hf O O O O Hf O O Hf O O O O Hf Hf Hf O Hf O O O O O Hf O O O O O Hf O Hf Hf O Hf O O O Hf O Hf O O O O O Hf O O O Al O Ga O O Ga Al O O O O Ga O Al O Ga Al O O O", "tags": "10100011001001011011010010101011010110001111011001101101000110010101100012212221222112122222121212221112112111221111212111212122111122222121112111111111111111111111", "positions_angstrom": [[5.495, 7.95, 11.252], [5.356, 6.507, 5.646], [5.473, 1.742, 8.978], [4.18, 5.397, 5.485], [1.628, 4.806, 5.413], [1.114, 8.47, 7.58], [4.774, 2.744, 9.99], [4.141, 0.982, 14.374], [8.049, 5.33, 5.858], [6.78, 2.412, 8.311], [10.171, -0.117, 14.44], [6.089, 2.103, 5.794], [2.906, 4.525, 7.709], [3.398, 3.28, 12.179], [0.042, 10.028, 5.781], [9.366, 1.861, 12.744], [4.333, 7.603, 12.412], [6.75, 5.894, 5.053], [2.893, 5.587, 8.962], [5.833, 9.419, 11.859], [1.043, 8.726, 5.988], [5.366, 7.929, 9.662], [2.514, 9.02, 5.429], [9.442, 9.755, 8.114], [0.568, 1.864, 9.248], [4.476, 9.098, 7.332], [6.19, 1.43, 12.314], [7.927, 3.803, 6.366], [2.783, 9.595, 11.564], [8.487, 1.21, 6.563], [0.317, 4.79, 10.195], [1.752, 0.938, 9.872], [0.017, 8.71, 8.738], [10.596, 5.078, 11.766], [3.513, 2.834, 5.772], [9.43, 0.872, 11.445], [10.41, 1.462, 13.932], [0.571, 7.324, 5.327], [4.574, 1.642, 6.145], [4.758, 7.742, 8.166], [4.417, 3.855, 11.096], [9.655, 1.58, 10.022], [5.986, 0.45, 9.8], [8.13, -0.052, 11.335], [0.358, 5.767, 5.766], [0.924, 3.37, 9.677], [0.85, 8.959, 10.04], [5.62, 6.753, 7.229], [9.351, 6.058, 8.292], [1.453, 5.822, 9.665], [9.351, 4.945, 9.464], [4.083, 9.208, 5.751], [6.668, 7.071, 11.951], [0.306, 6.224, 12.927], [9.804, 0.37, 6.985], [9.574, 7.445, 9.051], [4.896, 7.964, 5.027], [0.142, 5.61, 7.387], [4.504, 1.344, 7.75], [7.86, 4.604, 13.759], [3.89, 5.116, 10.175], [0.369, 1.413, 7.69], [4.37, 0.25, 5.328], [6.302, 4.346, 13.396], [9.456, 5.36, 5.031], [1.749, 6.89, 12.808], [3.315, 7.041, 8.332], [1.509, 10.173, 10.848], [6.533, 0.262, 11.304], [8.207, 6.273, 7.178], [3.06, 4.377, 6.086], [7.349, 2.369, 6.775], [6.687, 9.496, 16.26], [10.35, 4.968, 22.715], [6.853, 7.775, 22.77], [6.801, 2.097, 17.532], [1.604, 8.926, 22.339], [10.352, 10.218, 22.716], [8.601, 3.675, 22.344], [5.772, 3.123, 14.299], [1.602, 7.456, 20.949], [1.6, 4.932, 20.757], [3.351, 4.968, 22.711], [6.872, 6.004, 19.014], [8.44, 3.356, 17.011], [3.352, 1.092, 21.241], [8.925, 5.824, 16.742], [8.604, 8.925, 22.344], [6.849, 2.525, 22.771], [6.851, 1.089, 21.246], [1.601, 3.676, 22.339], [8.599, 2.204, 20.957], [5.557, 3.561, 16.915], [3.353, 6.342, 21.241], [8.388, 4.841, 18.617], [5.11, 10.181, 20.758], [7.638, 8.282, 14.707], [3.353, 7.778, 22.766], [5.107, 4.932, 20.759], [5.102, 3.676, 22.341], [10.581, 5.394, 14.338], [3.307, 3.748, 18.566], [1.811, 10.18, 18.574], [8.602, 7.455, 20.955], [6.867, 0.622, 19.144], [2.381, 9.277, 14.185], [8.601, 4.929, 20.761], [8.807, 10.028, 18.722], [6.05, 7.442, 13.78], [10.213, 7.303, 17.396], [5.104, 7.456, 20.953], [10.35, 1.09, 21.244], [3.419, 0.792, 19.09], [0.367, 3.651, 17.992], [9.695, 7.424, 12.901], [1.623, 6.56, 17.342], [8.601, 10.18, 20.761], [9.155, 4.453, 15.21], [6.851, 4.966, 22.718], [10.159, 6.043, 19.095], [2.913, 8.67, 19.065], [6.947, 0.495, 14.987], [1.6, 10.181, 20.757], [10.186, 1.988, 17.2], [10.355, 7.778, 22.767], [3.595, 7.602, 17.59], [5.105, 8.926, 22.342], [1.6, 2.205, 20.95], [1.769, 4.925, 18.644], [10.55, 8.912, 18.571], [8.194, 8.643, 17.441], [3.525, 6.191, 19.152], [6.853, 6.34, 21.245], [5.102, 2.206, 20.952], [10.351, 6.341, 21.243], [6.852, 10.216, 22.72], [3.353, 10.218, 22.71], [5.332, 8.698, 17.814], [3.35, 2.528, 22.765], [5.072, 8.754, 15.059], [5.057, 4.715, 18.606], [0.983, 0.534, 16.692], [10.352, 2.528, 22.768], [10.374, 0.957, 19.058], [2.702, 8.299, 12.718], [2.76, 9.379, 16.587], [9.401, 8.599, 14.213], [5.478, 0.578, 17.05], [4.572, 5.905, 16.874], [5.018, 10.298, 18.781], [5.843, 1.391, 14.005], [8.491, 0.807, 17.199], [10.588, 8.276, 15.654], [5.796, 4.347, 11.876], [3.018, 3.775, 15.113], [3.02, 2.54, 13.802], [0.253, 0.02, 11.834], [3.741, 9.936, 15.119], [5.553, 5.576, 14.281], [4.552, 4.461, 15.64], [1.145, 9.703, 15.451], [1.463, 1.626, 13.716], [9.982, 2.512, 15.156], [6.842, 3.417, 19.053]]}, "run_times": ["melt and quench of 2 cells with the learned potential PET-MAD, 64 runs (164 atoms): 2,013 to 5,082 s each on 4 vCPUs (AMD EPYC, Intel Xeon).", "r²SCAN relaxation, 128 runs (164 atoms): 107 to 628 s each on 16 vCPUs (AMD EPYC, Intel Xeon).", "HSE06 single point, 4 runs (164 atoms): 346 to 918 s each on 16 vCPUs (AMD EPYC, Intel Xeon)."]}